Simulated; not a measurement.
{"formula": "Mg4RhPd", "space_group": "P4/mmm", "property": "relaxed structure and formation energy", "method": {"name": "r²SCAN", "program": "dft", "known_error": "On alloys and other crystals with few anions or none in our tests, it missed measured formation enthalpies by 0.05 eV per atom and volumes by 1.5% on average. Its competing phases and elements may have used any of our builds. Put on one zero, their energies agreed within 0.13 meV per atom in nine of ten, but about one magnetic run in fifty ended in another state."}, "notes": ["A learned potential took the relaxation's first steps, and DFT finished it. No distortion of lower symmetry was looked for, except any that an order of spins or orbitals brings, so the crystal may be unstable against one.", "The hull is built from a list of measured and predicted phases of these elements, in the same method. Most of those were relaxed by a learned potential and then loosely by DFT, which in a few left the potential's cell as it was.", "In our tests the cohesive energies of 22 transition metals missed by 0.4 eV per atom on average, and a compound carries its elements' errors in proportion.", "The states at the Fermi level are averaged over about 0.1 eV.", "A label such as Mg1 counts that element's sites, in the structure's order.", "The formation energy is relative to hcp Mg, fcc Rh and fcc Pd (ferromagnetic in r²SCAN, unlike the real metal; the moments lower that metal by about 10 meV per Pd atom).", "Our list of phases has no other structure of this formula, so none was compared."], "structure": {"cell": {"a": 3.189, "c": 10.238}, "sites": [["Mg", "2g", 0, 0, 0.3512], ["Mg", "2h", 0.5, 0.5, 0.1402], ["Rh", "1a", 0, 0, 0], ["Pd", "1d", 0.5, 0.5, 0.5]], "relaxed_in": "r²SCAN", "before_relaxation": {"source": "a calculated one from the Alexandria database", "space_group": "P4/mmm", "cell": {"a": 3.206, "c": 10.331}, "sites": [["Mg", "2g", 0, 0, 0.3509], ["Mg", "2h", 0.5, 0.5, 0.1406], ["Rh", "1a", 0, 0, 0], ["Pd", "1d", 0.5, 0.5, 0.5]]}}, "values": {"formation_energy_eV_per_atom": -0.47, "energy_above_hull_meV_per_atom": 8, "cohesive_energy_eV_per_atom": 3.2, "band_gap_eV": 0.0, "states_at_fermi_level_per_eV_per_atom": 0.32, "unenhanced_sommerfeld_coefficient_mJ_per_K2_per_mol_of_atoms": 0.75, "density_g_per_cm3": 4.89, "volume_Å3_per_atom": 17.35, "magnetic_order": "none", "dimensions_of_bonding": 3, "is_polar": false, "nearest_neighbours_Å": {"Mg–Rh": 2.67, "Mg–Pd": 2.72}, "neighbours": {"Mg1": "4 Pd at 2.72 Å and 9 Mg (1 at 3.05, 4 at 3.12 and 4 at 3.19 Å)", "Mg2": "4 Rh at 2.67 Å and 9 Mg (1 at 2.87, 4 at 3.12 and 4 at 3.19 Å)", "Rh": "8 Mg at 2.67 Å [cube]", "Pd": "8 Mg at 2.72 Å and 4 Pd at 3.19 Å [distorted cuboctahedron]"}, "shortest_distances_of_other_pairs_Å": {"Rh–Rh": 3.19}, "lowest_mixture_of_other_formulas": [{"formula": "Mg2Pd", "space_group": "Fd-3m", "share_of_atoms": 0.5, "formation_energy_eV_per_atom": -0.528, "structure_is_from": "the Materials Project"}, {"formula": "Mg2Rh", "space_group": "I4/mmm", "share_of_atoms": 0.5, "formation_energy_eV_per_atom": -0.429, "structure_is_from": "the Materials Project"}], "energy_above_that_mixture_meV_per_atom": 8}, "notes_on_the_results": {"notes": ["The relaxed crystal is itself among the listed phases, one from Alexandria.", "No lower state came from starting with parallel or opposed spins."]}, "run_times": {"relaxation_and_ground_state": ["The learned potential PET-MAD, first guess at the structure, which DFT may not use (6 atoms): 9 s on 4 vCPUs (AMD EPYC).", "r²SCAN single point, 12 runs: from 6 s (6 atoms, 324 k-points, light settings) to 23 s (12 atoms, 200 k-points, spin-polarised, light settings) on 4 vCPUs (AMD EPYC), summing to 2.3 min.", "r²SCAN relaxation (6 atoms, 384 k-points, 6 steps): 13 s on 4 vCPUs (AMD EPYC).", "r²SCAN single point with band energies (6 atoms, 432 k-points, bands at 207 k-points): 13 s on 4 vCPUs (AMD EPYC).", "Together these used 12 vCPU-minutes."]}}